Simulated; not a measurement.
{"formula": "GdTiSbO6", "space_group": "P312", "property": "Mössbauer parameters", "of": {"nucleus": "121Sb"}, "method": {"name": "r²SCAN", "program": "dft", "known_error": "In our tests its isomer shifts missed 16 measured ones by 0.5 mm/s on average, and its quadrupole couplings missed 83 measured ones of various elements, three of them Sb's, by 10% in the median."}, "notes": ["The parameters are for atoms at rest. Velocities are for the γ ray of 37.13 keV. The coupling is eQVzz, for the ground level's tabulated quadrupole moment Q of −543 mb (Stone, IAEA, INDC(NDS)-0833, 2021).", "The hyperfine field rests on the calculated magnetic order, leaves out its orbital and dipolar parts, and isn't given as a value. At Sb in Pd₂MnSb it was 15% too large (Phys. Rev. C 13, OSTI 7362589).", "The isomer shift is against InSb, from the density at the nucleus by a straight line that is fitted to the measured shifts of 16 sites. In our tests that line put InSb itself at +0.47 mm/s, and not at zero. How well it ranks similar crystals hasn't been tested.", "Spin–orbit coupling is left out, which can move the gradients at and beside Gd and Sb. In our tests it moved some heavy elements' by next to nothing, and Bi's in Bi₂Se₃ by over half.", "The gradients are those of the magnetic state, whose order, uneven filling of the orbitals or slight distortion can give a site a gradient or an asymmetry that the structure's symmetry forbids.", "The remaining notes are on the crystal's structure and ground state.", "In a wide-gap oxide of Ti, V, Nb, Ta, Mo or W, the gap in r²SCAN is typically 0 to 15% below the measured edge of absorption, by our tests.", "r²SCAN can choose the wrong magnetic order, or give one to a crystal that really has none."], "caution": "The crystal's structure or ground state is in some doubt; see the notes after the results.", "structure": {"cell": {"a": 5.187, "c": 4.938}, "sites": [["Gd", "1a", 0, 0, 0], ["Ti", "1d", "1/3", "2/3", 0.5], ["Sb", "1f", "2/3", "1/3", 0.5], ["O", "6l", 0.0019, 0.366, 0.2811]], "relaxed_in": "r²SCAN", "starting_structure": "a calculated one, made by putting other elements into a structure from the Materials Project or the Crystallography Open Database and relaxing it with the learned potential PET-OMat"}, "values": {"sites": {"Sb": {"isomer_shift_mm_per_s": 8.23, "quadrupole_coupling_mm_per_s": -1.06, "Vzz_1e21_V_per_m2": 2.42, "asymmetry": 0, "Vzz_axis": "along c", "contact_hyperfine_field_T": null}}}, "ground_state": {"method": "r²SCAN", "program": "dft", "energy_above_hull_meV_per_atom": 15, "magnetic_order": "ferromagnetic", "kind_of_order_is_decided_in_this_method": false}, "notes_on_the_results": {"notes": ["At Sb the calculation gives a contact hyperfine field of +2.0 T, counted as positive along the crystal's net spin moment.", "By Löwdin's projections, Sb's valence shell holds 0.97 s and 1.77 p electrons, of which the p orbital along the axis of Vzz holds 0.58 electrons, and the two across it 0.59 each on average. These counts move charge from anions to cations, so they compare only between sites with like neighbours, and to about 0.03 electron. In our tests an imbalance of under 0.2 electron followed the gradient poorly. In a few test crystals an s electron was worth about −19 mm/s of shift, and a p electron +1.", "The remaining notes are on the crystal's structure and ground state.", "The magnetic order is undecided, since the lowest states are too close to rank with confidence."]}, "run_times": {"this_property": ["r²SCAN single point with electric field gradients (9 atoms, 8×8×8 k-mesh, spin-polarised): 2.6 min on 4 vCPUs (Intel Xeon).", "r²SCAN single point (9 atoms, 8×8×8 k-mesh, spin-polarised): 2.3 min on 4 vCPUs (Intel Xeon).", "Together these used 20 vCPU-minutes."]}}